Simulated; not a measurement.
{"formula": "Sr3Al3Ge2SbO14", "space_group": "P321", "property": "point defect", "of": {"defect": "N on O's site", "site": ["O", "6g", 0.1586, 0.6998, 0.334]}, "method": {"name": "r²SCAN supercell at one k-point, searched from several starting structures in PBEsol, relaxed in VASP, given its energies by single points in our DFT code, corrected for its size, and set against HSE06's band edges", "program": "VASP 6.6.1 for the supercells' structures, with our DFT code for their energies, our DFT code for the band edges and the permittivity, our DFT code for the search for higher spins, and pydefect 0.10.1 for the correction", "known_error": "Twenty-four acceptors' levels were 0.26 eV from measured ones on average, and mostly too deep; formation energies were 0.5 eV off for Schottky and Frenkel pairs, nearly all in halides, and a like calculation of neutral oxygen vacancies was 0.8 eV off. All those tests but the oxygen vacancies' had VASP's energies for the supercells, and not our DFT code's. For those energies the cells weren't relaxed again in our DFT code, which would usually change the energies only slightly. A capture's relaxation and emission peak are more sensitive to that."}, "notes": ["N₂ and O₂ are taken as no richer than at 1000 K and 1 bar, and all else is at 0 K.", "The remaining notes are on the crystal's structure and ground state.", "The gap in r²SCAN is typically 20 to 30% too narrow, by our tests."], "caution": "Some of these results are doubtful; see the notes after them.", "values": {"host_band_gap_eV": 5.47, "stable_charges": null, "transition_levels": [{"charges": "+3/+2", "above_valence_band_eV": null, "below_conduction_band_eV": null}, {"charges": "+2/+1", "above_valence_band_eV": null, "below_conduction_band_eV": null}, {"charges": "+1/0", "above_valence_band_eV": null, "below_conduction_band_eV": null}, {"charges": "0/-1", "above_valence_band_eV": 2.58, "below_conduction_band_eV": 2.89}], "formation_energy_with_fermi_level_at_valence_band_top_eV": {"+3": null, "+2": null, "+1": null, "0": 3.67, "-1": 6.26}, "formation_energy_with_fermi_level_in_mid_gap_eV": 3.52, "growth_for_these_energies": {"favours_the_defect": "most", "chemical_potentials_from_elements_at_0_K_eV": {"N": -1.03, "O": -2.59}, "in_equilibrium_with": ["N₂ gas at 1000 K and 1 bar", "elemental Sb", "solid SrAl₁₂O₁₉ from the Materials Project", "solid Sr₂Al₂GeO₇ (structure by analogy)", "solid Sr₃Al₂Ge₄O₁₄ from our own calculations"]}, "unpaired_electrons": {"+3": null, "+2": null, "+1": null, "0": 1, "-1": 0}, "capture_of_a_carrier": {"charge_before": 0, "captures": "electron", "zero_phonon_line_eV": 2.89, "relaxation_energy_eV": 1.36, "mean_phonon_energy_meV": 60, "huang_rhys_factor": 22.7, "classical_barrier_to_nonradiative_capture_eV": 0.43, "emission_peak_if_radiative_eV": 1.53, "emission_width_at_300_K_eV": 0.74}}, "structure": {"cell": {"a": 8.311, "c": 5.051}, "sites": [["Sr", "3e", 0.4259, 0, 0], ["Al", "3f", 0.7512, 0, 0.5], ["Ge", "2d", "1/3", "2/3", 0.4771], ["Sb", "1a", 0, 0, 0], ["O", "2d", "1/3", "2/3", 0.8167], ["O", "6g", 0.0968, 0.2195, 0.7633], ["O", "6g", 0.1586, 0.6998, 0.334]], "relaxed_in": "r²SCAN", "starting_structure": "a calculated one from the Materials Cloud three-dimensional crystals database, as copied in the data set Massive Atomic Diversity"}, "ground_state": {"method": "r²SCAN", "program": "our DFT code", "energy_above_hull_meV_per_atom": 0, "magnetic_order": "none"}, "notes_on_the_results": {"notes": ["Charges from +3 to −1 were calculated, in a supercell of 69 atoms whose images lie 9.7 Å apart. There, at one mean-value k-point, away from Γ, VASP relaxed 18 defect structures with PBEsol, and then, with r²SCAN, the best at each charge that the defect held. A relaxation stops, often at its first step in the second functional, once it is predicted to gain under 4 meV more in the first or 8 meV in the second, and that gain is counted. One that runs out of steps may have up to 50 meV left. The size correction (after Kumagai and Oba) uses a static permittivity of 9.5 to 12.5 by axis. Of three sites it is on the one that is lowest at a charge of −1, by 0.11 and 0.38 eV in PBEsol. Its other charges were started only there, and on another site its levels may differ.", "Aligned by the mean electrostatic potential, HSE06's valence-band top lies 0.83 eV below r²SCAN's, and its conduction-band bottom 0.30 eV above r²SCAN's, whose gap is 4.34 eV with the supercell's settings. These values leave out spin–orbit coupling, which hardly changes the ground state's gap. Unless it is said below, a deep level stays put while those edges move, so its depth changes by that edge's shift.", "The formation energies and levels are from single points in our DFT code with r²SCAN, at the same k-point, on the structures that VASP relaxed: the perfect cell's and the defect's at charges of +3, +2, +1, 0 and −1. The elements' energies are our DFT code's too, as the chemical potentials are. The structures, the spins, the orbitals that decide which states count and the relaxation that follows a capture are VASP's. So are r²SCAN's own gap and band edges above, and the energy by which the perfect crystal traps a carrier, which therefore compares only roughly with the energies here.", "At a charge of −1, it has 1 Ge at 1.76 Å, 1 Al at 1.79 Å and 1 Sr at 2.51 Å, where O had 1 Ge at 1.76 Å, 1 Al at 1.79 Å and 1 Sr at 2.60 Å. At a charge of 0, with one unpaired electron and 79% of the atoms' spin on one N, it has 1 Ge at 1.83 Å, 1 Al at 1.86 Å and 1 Sr at 2.59 Å, where O had 1 Ge at 1.76 Å, 1 Al at 1.79 Å and 1 Sr at 2.60 Å. At a charge of +1, it has 1 O at 1.56 Å, 1 Ge at 1.90 Å, 1 Al at 1.93 Å and 1 Sr at 2.64 Å, where O had 1 Ge at 1.76 Å, 1 Al at 1.79 Å and 1 Sr at 2.60 Å, and lies 0.6 Å off the site, and one O atom has moved 0.7 Å towards the defect's site. At a charge of +2, with one unpaired electron and 61% of the atoms' spin on one N, it has 1 O at 1.36 Å and 1 Al at 1.97 Å, where O had 1 Ge at 1.76 Å, 1 Al at 1.79 Å and 1 Sr at 2.60 Å (of which 1 Sr is now 2.93 Å away and 1 Ge is now 1.98 Å away), and lies 0.9 Å off the site, and one O atom has moved 1.3 Å off its site. At a charge of +3, with two unpaired electrons and 78% of the atoms' spin on one N and one O, it has 1 O at 1.27 Å, where O had 1 Ge at 1.76 Å, 1 Al at 1.79 Å and 1 Sr at 2.60 Å (of which 1 Sr is now 2.82 Å away, 1 Al is now 2.22 Å away and 1 Ge is now 2.10 Å away), and lies 0.8 Å off the site, and one O atom has moved 1.2 Å towards the defect's site.", "Where a closed shell's last filled and first empty orbitals lay close in energy and were at least partly localised, our DFT code relaxed it in r²SCAN both without spin and as a triplet. For the charge of +3, where they lay 0.68 eV apart, the triplet was then relaxed in VASP too, and there it lies 0.07 eV lower than the closed shell, and so takes its place. So the spin at +3 is unsure in r²SCAN. No state with opposed spins and no net moment was sought.", "At a charge of 0 the defect can capture an electron from the conduction-band bottom, which frees 2.89 eV. The atoms then move, by 3.5 amu^½ Å in mass-weighted distance, and give 1.36 eV to phonons, so the emission peaks at 1.53 eV. Of that relaxation, 0.46 eV is the correction for the cell's size, mostly for the ions' polarisation beyond it. The motion and its forces are only those within the cell. By the forces that set off that motion, the phonons' mean energy is 60 meV, and so the Huang–Rhys factor is 23. That makes the band 0.67 eV wide at half its height in the cold, and 0.74 eV at 300 K. The two states' parabolas cross 0.43 eV up, which is the classical barrier to capture without light. Any error in HSE06's gap passes into these energies. Stiff modes rule the phonons' mean energy, so the Huang–Rhys factor is a lower bound. The electron is taken from its band's edge, though by this method it first traps itself in this crystal, by 0.36 eV, which would lower the zero-phonon line by as much. In our tests in GaN, this method's emission peaks were 0.15 to 0.9 eV too low.", "The size correction reaches 1.6 eV, so the energy at a charge of +3 is less sure. By this method, the last hole at a charge of +3 is bound hardly more deeply, if at all, than one that traps itself in the perfect crystal, which gains 0.85 eV with its self-interaction avoided. So it may belong or pass to the host, and that charge may not be stable. The charge +1 came out stable by no more than this method's error, so it may not be stable at all. Each charge's spin was chosen at a k-point that splits degenerate levels, and in PBEsol unless another came close there or a triplet was run as above, so a higher one may be the true one. Only the nearest neighbours are listed, so longer bonds may be left out. HSE06 often makes so wide a gap too narrow, by a few tenths of an eV or, in the widest, by over 2 eV, so levels may lie further from one edge or both than is given, and one just inside the true gap may be missed. The edges' error also passes into the formation energies of charged states, and of those with a shallow or localised carrier.", "With two or more holes, this defect may have a lower structure than the search found, since the atoms around it can then bond or move in more ways than were tried. So the values that this is likeliest to change aren't given, and the others are for the structures that were found."]}, "run_times": {"this_property": ["Our DFT code, r²SCAN single point (23 atoms, 36 k-points): 21 s on 4 vCPUs (Intel Xeon Platinum 8259CL).", "Our DFT code, HSE06 single point with band energies (23 atoms, 36 k-points, bands at 2 k-points): 74 s on 16 vCPUs (AMD EPYC).", "Our DFT code, r²SCAN single point with band energies (23 atoms, 72 k-points, bands at 4 k-points): 18 s on 4 vCPUs (AMD EPYC).", "Our DFT code, r²SCAN DFPT Γ-point phonons, permittivity and Born charges with their ground state (23 atoms, 36 k-points, further k-points of its own for the field's response): 71 s on 16 vCPUs (AMD EPYC).", "pydefect, finite-size charge corrections, 23 runs: 2 to 4 s each on 4 vCPUs, summing to 63 s.", "Our DFT code, r²SCAN relaxation of a supercell's atoms, to compare its spins, 2 runs (69 atoms, 1 k-point): 1.8 min (4 steps) and 5.9 min (spin-polarised, 8 steps) on 4 vCPUs (Intel Xeon).", "Our DFT code, r²SCAN single point, 6 runs (69 atoms, 1 k-point): from 29 s (charged cell) to 60 s (spin-polarised) on 4 vCPUs (Intel Xeon), summing to 4.5 min.", "Its runs, timed or not, include those on the perfect crystal, and any on an element, but not those behind its hull of competing phases."]}}